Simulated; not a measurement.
{"formula": "Ca4CoSn8", "space_group": "Pmm2", "property": "relaxed structure and formation energy", "method": {"name": "r²SCAN", "program": "dft", "known_error": "On alloys and other crystals with few anions or none in our tests, it missed measured formation enthalpies by 0.05 eV per atom and volumes by 1.5% on average. Its competing phases and elements may have used any of our builds. Put on one zero, their energies agreed within 0.13 meV per atom in nine of ten, but about one magnetic run in fifty ended in another state."}, "notes": ["A learned potential took the relaxation's first steps, and DFT finished it. No distortion of lower symmetry was looked for, except any that an order of spins or orbitals brings, so the crystal may be unstable against one.", "The values with spin–orbit coupling rest on a further run, with no atom moved. All the others leave it out.", "The hull is built from a list of measured and predicted phases of these elements, in the same method. Most of those were relaxed by a learned potential and then loosely by DFT, which in a few left the potential's cell as it was.", "In our tests the cohesive energies of 22 transition metals missed by 0.4 eV per atom on average, and a compound carries its elements' errors in proportion.", "The states at the Fermi level are averaged over about 0.1 eV.", "A label such as Ca1 counts that element's sites, in the structure's order.", "The formation energy is relative to fcc Ca, ferromagnetic fcc Co (lower in r²SCAN than its usual form) and grey Sn.", "Our list of phases has no other structure of this formula, so none was compared.", "r²SCAN puts the magnetic metals Cr, Fe and Co too low in energy beside many of their compounds, so one that has been made can seem unstable, most of all where that element is among its competing phases. In our tests, the formation energies of CoSb, Co₂P, Zr₂Co, HfCo₂, FeGe, FeSi and Cr₃Si lay about 0.1 to 0.2 eV per atom above measured ones, but those of Pt's alloys with Cr or Fe (CrPt₃, FePt, FePt₃ and Fe₃Pt) lay about as far below. r²SCAN puts grey tin, the reference for Sn, about 0.1 eV per atom too far below white tin, the metal (against the real difference in Mehl et al., arXiv:2010.07168). So a metal's formation energy can be about 0.1 eV too high for each Sn atom, as our fit to measured intermetallics also finds, with a wide scatter. That changes its energy above the hull only where elemental Sn is a competing phase."], "structure": {"cell": {"a": 4.522, "b": 4.644, "c": 16.159}, "sites": [["Ca", "1a", 0, 0, 0], ["Ca", "1b", 0, 0.5, 0.4898], ["Ca", "1c", 0.5, 0, 0.1789], ["Ca", "1d", 0.5, 0.5, 0.6942], ["Co", "1a", 0, 0, 0.7994], ["Sn", "1a", 0, 0, 0.3391], ["Sn", "1a", 0, 0, 0.6453], ["Sn", "1b", 0, 0.5, 0.1565], ["Sn", "1b", 0, 0.5, 0.8603], ["Sn", "1c", 0.5, 0, 0.5283], ["Sn", "1c", 0.5, 0, 0.8524], ["Sn", "1d", 0.5, 0.5, 0.0195], ["Sn", "1d", 0.5, 0.5, 0.3228]], "relaxed_in": "r²SCAN", "before_relaxation": {"source": "a calculated one from the Alexandria database", "space_group": "Pmm2", "cell": {"a": 4.58, "b": 4.659, "c": 16.06}, "sites": [["Ca", "1a", 0, 0, 0], ["Ca", "1b", 0, 0.5, 0.488], ["Ca", "1c", 0.5, 0, 0.1778], ["Ca", "1d", 0.5, 0.5, 0.6924], ["Co", "1a", 0, 0, 0.7967], ["Sn", "1a", 0, 0, 0.3353], ["Sn", "1a", 0, 0, 0.6409], ["Sn", "1b", 0, 0.5, 0.1607], ["Sn", "1b", 0, 0.5, 0.8599], ["Sn", "1c", 0.5, 0, 0.5202], ["Sn", "1c", 0.5, 0, 0.8517], ["Sn", "1d", 0.5, 0.5, 0.0181], ["Sn", "1d", 0.5, 0.5, 0.3261]]}}, "values": {"formation_energy_eV_per_atom": -0.4, "energy_above_hull_meV_per_atom": 106, "cohesive_energy_eV_per_atom": 3.41, "band_gap_eV": 0.0, "states_at_fermi_level_per_eV_per_atom": 0.5, "unenhanced_sommerfeld_coefficient_mJ_per_K2_per_mol_of_atoms": 1.18, "density_g_per_cm3": 5.72, "volume_Å3_per_atom": 26.1, "magnetic_order": "none", "formation_energy_with_spin_orbit_eV_per_atom": -0.4, "band_gap_with_spin_orbit_eV": 0.0, "states_at_fermi_level_with_spin_orbit_per_eV_per_atom": 0.5, "dimensions_of_bonding": 3, "is_polar": true, "nearest_neighbours_Å": {"Co–Sn": 2.42, "Sn–Sn": 2.95, "Ca–Sn": 3.24}, "neighbours": {"Ca1": "10 Sn at 3.24 to 3.43 Å, 1 Co at 3.24 Å and 2 Ca at 3.67 Å", "Ca2": "10 Sn at 3.30 to 3.52 Å and 2 Ca at 4.00 Å", "Ca3": "10 Sn at 3.26 to 3.47 Å and 2 Ca at 3.67 Å", "Ca4": "10 Sn at 3.34 to 3.55 Å, 4 Co at 3.66 Å and 2 Ca at 4.00 Å", "Co": "5 Sn (2 at 2.42, 1 at 2.49 and 2 at 2.52 Å) and 5 Ca (1 at 3.24 and 4 at 3.66 Å)", "Sn1": "4 Sn at 3.25 Å and 4 Ca (2 at 3.36 and 2 at 3.44 Å)", "Sn2": "1 Co at 2.49 Å, 2 Sn at 2.95 Å and 6 Ca (4 at 3.34 and 2 at 3.42 Å)", "Sn3": "4 Sn (2 at 3.16 and 2 at 3.51 Å) and 6 Ca (4 at 3.26 and 2 at 3.43 Å)", "Sn4 and Sn6": "2 Co at 2.42 to 2.52 Å (134 to 139° apart), 4 Ca at 3.24 to 3.51 Å and 6 Sn at 3.24 to 3.56 Å", "Sn5": "2 Sn at 2.95 Å (100° apart) and 6 Ca (4 at 3.30 and 2 at 3.55 Å)", "Sn7": "6 Sn (2 at 3.16, 2 at 3.43 and 2 at 3.56 Å) and 6 Ca (4 at 3.26 and 2 at 3.47 Å)", "Sn8": "6 Sn (4 at 3.25 and 2 at 3.51 Å) and 4 Ca (2 at 3.29 and 2 at 3.52 Å)"}, "lowest_mixture_of_other_formulas": [{"formula": "CaSn2", "space_group": "R-3m", "share_of_atoms": 0.923, "formation_energy_eV_per_atom": -0.548, "structure_is_by_analogy": true}, {"formula": "Co", "share_of_atoms": 0.077}], "energy_above_that_mixture_meV_per_atom": 106}, "notes_on_the_results": {"notes": ["No lower state came from starting with parallel or opposed spins. The first, coarse run had moments, which died in the relaxation."]}, "run_times": {"relaxation_and_ground_state": ["The learned potential PET-OMat, first guess at the structure, which DFT may not use (13 atoms): 10 s on 4 vCPUs (Intel Xeon).", "r²SCAN single point, 4 runs (13 atoms): from 23 s (112 k-points, light settings) to 38 s (32 k-points, spin-polarised) on 4 vCPUs, summing to 1.9 min.", "r²SCAN single point, 8 runs: from 17 s (13 atoms, 112 k-points, spin-polarised, light settings) to 47 s (26 atoms, 56 k-points, spin-polarised, light settings) on 16 vCPUs, summing to 4.7 min.", "r²SCAN relaxation, 2 runs (13 atoms, 112 k-points, spin-polarised, 7 steps): 56 to 81 s each on 16 vCPUs.", "r²SCAN single point with band energies (13 atoms, 140 k-points, bands at 150 k-points): 23 s on 16 vCPUs (AMD EPYC).", "r²SCAN single point with density of states (13 atoms, 70 k-points, 560-point k-mesh for the density of states): 19 s on 16 vCPUs (Intel Xeon).", "r²SCAN+SOC single point with density of states (13 atoms, 70 k-points, 560-point k-mesh for the density of states): 98 s on 16 vCPUs (AMD EPYC).", "Together these used 2.6 vCPU-hours."]}}